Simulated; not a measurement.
{"series": "elimination from an adsorbed fragment, as the face changes (reaction: SnCl₃* + H* → SnCl₂* + HCl(g); crystal: Si; cover of the other sites: H; site's atoms: Ge and Ge)", "what_changes": "the face", "about": "These values are gathered from the members' own records, and the series may have further members that aren't given here. A pair of members is compared in the methods that have both. The methods disagree on it if two put it in opposite orders, each by more than any stated margin, and it's otherwise too close to tell if one is within that margin. Signs are counted likewise. A percentage is null where the mean size is within the margin. Agreement between methods doesn't show that they're right.", "quantities": [{"quantity": "the largest rise on the whole way from the reactants to the products, any desorption included, in eV", "methods_and_checks": [{"for": ["(001)-2×1, at the two atoms of one dimer (Ge–SnCl₃ and Ge–H)"], "about": "Plane-wave PAW DFT on slabs in VASP 6.6.1, with no zero-point terms. A learned potential proposed the structures, r²SCAN+rVV10 converged them, and any other method is a single point on those. This sort of step hasn't been checked against measurements. Where 17 of our saddles' energies from the gas were set against experiments, mostly for small molecules on silicon and metals, r²SCAN+rVV10 was off by 0.38 eV on average (70% of their mean size), and too low in 16. On the same structures the error was 0.30 eV (55%) in rev-vdW-DF2, 0.28 eV (51%) in RPBE. These checks, and any counts of repeated searches, are from calculations in our DFT code, another code. On our DFT code's structures for 81 cases, VASP's barriers and energies differed from that code's by a mean 0.016 eV in r²SCAN+rVV10 (1.4% of their mean size), by 0.009 eV or less in HSE06-D3(BJ) and RPBE (under 1%), and by 0.031 eV in rev-vdW-DF2 (3%). In the 38 quickest of 64 cases that were repeated whole, r²SCAN+rVV10's values differed by a median 0.013 eV (1%). But three of those searches ended with another path or site, and had values up to fourfold, or 1.5 eV, apart. RPBE has no dispersion term, so can put a state that dispersion binds, as it does a large adsorbed molecule, far too high. The methods' agreement is therefore also counted without it."}, {"for": ["(110), at two bonded surface atoms (Ge–SnCl₃ and Ge–H)"], "about": "Plane-wave PAW DFT on slabs in VASP 6.6.1, with no zero-point terms. A learned potential proposed the structures, r²SCAN+rVV10 converged them, and any other method is a single point on those. This sort of step hasn't been checked against measurements. Where 17 of our saddles' energies from the gas were set against experiments, mostly for small molecules on silicon and metals, r²SCAN+rVV10 was off by 0.38 eV on average (70% of their mean size), and too low in 16. On the same structures the error was 0.30 eV (55%) in rev-vdW-DF2, 0.28 eV (51%) in RPBE. These checks, and any counts of repeated searches, are from calculations in our DFT code, another code. On our DFT code's structures for 81 cases, VASP's barriers and energies differed from that code's by a mean 0.016 eV in r²SCAN+rVV10 (1.4% of their mean size), by 0.009 eV or less in HSE06-D3(BJ) and RPBE (under 1%), and by 0.031 eV in rev-vdW-DF2 (3%). In the 38 quickest of 64 cases that were repeated whole, r²SCAN+rVV10's values differed by a median 0.013 eV (1%). But three of those searches ended with another path or site, and had values up to fourfold, or 1.5 eV, apart. RPBE has no dispersion term, so can put a state that dispersion binds, as it does a large adsorbed molecule, far too high. The methods' agreement is therefore also counted without it. A value “on a cluster” is a hybrid's on the slab, corrected to the named method on a cluster that is cut from it, and so isn't independent of that hybrid's."}], "members": [{"member": "(001)-2×1, at the two atoms of one dimer (Ge–SnCl₃ and Ge–H)", "note": "Its own record lists a doubt. In one of its states a bare dimer is flat, and the methods disagree on what that costs. Its saddle is very loose, or another motion's.", "r²SCAN+rVV10": 2.05, "HSE06-D3(BJ)": 2.03, "rev-vdW-DF2": 1.8, "RPBE": 1.99}, {"member": "(110), at two bonded surface atoms (Ge–SnCl₃ and Ge–H)", "note": "No saddle was found.", "r²SCAN+rVV10": 2.11, "CCSD(T) on a cluster": 2.15, "HSE06-D3(BJ)": 2.12, "rev-vdW-DF2": 1.92, "RPBE": 1.52, "ωB97M-V on a cluster": 2.29}], "agreement": {"margin": 0.03, "all methods but RPBE and CCSD(T) on a cluster and ωB97M-V on a cluster": {"on_each_member's_sign": {"agree": 2, "disagree": 0}, "on_each_pair's_order": {"agree": 1, "disagree": 0}}, "all methods": {"on_each_member's_sign": {"agree": 2, "disagree": 0}, "on_each_pair's_order": {"agree": 0, "disagree": 1}}, "HSE06-D3(BJ) against r²SCAN+rVV10": {"on_each_member's_sign": {"agree": 2, "disagree": 0}, "on_each_pair's_order": {"agree": 1, "disagree": 0}, "mean_difference": -0.005, "mean_absolute_difference_as_percent_of_the_mean_size": 0.7, "mean_absolute_difference_in_changes_between_members_as_percent_of_their_mean_size": 50.0}, "rev-vdW-DF2 against r²SCAN+rVV10": {"on_each_member's_sign": {"agree": 2, "disagree": 0}, "on_each_pair's_order": {"agree": 1, "disagree": 0}, "mean_difference": -0.22, "mean_absolute_difference_as_percent_of_the_mean_size": 10.6, "mean_absolute_difference_in_changes_between_members_as_percent_of_their_mean_size": 100.0}, "RPBE against r²SCAN+rVV10": {"on_each_member's_sign": {"agree": 2, "disagree": 0}, "on_each_pair's_order": {"agree": 0, "disagree": 1}, "mean_difference": -0.325, "mean_absolute_difference_as_percent_of_the_mean_size": 15.6, "mean_absolute_difference_in_changes_between_members_as_percent_of_their_mean_size": 883.3}}}]}